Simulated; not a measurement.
{"formula": "Mn4Ga11", "space_group": "P-1", "property": "magnetic moments under pressure", "method": {"name": "r²SCAN, from cells of slightly less and more volume with the shape and atoms relaxed, at 0 K", "program": "dft", "known_error": "In our tests of r²SCAN on three strongly magnetic metals, the net moment's fall with pressure was within 12% of the measured one in two of them, but three times too small in YFe₂, and in 29 crystals whose d ln m/d ln V was 1 or more, another meta-GGA found no magnetic order in half, and typically differed by a factor of two in the rest."}, "notes": ["The remaining notes are on the crystal's structure and ground state.", "r²SCAN can give a metal moments that are too large, or that the real one lacks, and can choose the wrong order."], "values": {"log_moment_slope_with_log_volume": 1.22, "hydrostatic_bulk_modulus_GPa": 72.0}, "structure": {"cell": {"a": 5.126, "b": 5.203, "c": 9.116, "alpha": 87.07, "beta": 75.86, "gamma": 78}, "sites": [["Mn", "2i", 0.2668, 0.6652, 0.1414], ["Mn", "2i", 0.4624, 0.3646, 0.3805], ["Ga", "1a", 0, 0, 0], ["Ga", "2i", 0.0569, 0.517, 0.6273], ["Ga", "2i", 0.1153, -0.0036, 0.6966], ["Ga", "2i", 0.2144, 0.4704, 0.8824], ["Ga", "2i", 0.3696, 0.8709, 0.3829], ["Ga", "2i", 0.4293, 0.1539, 0.1236]], "relaxed_in": "r²SCAN", "starting_structure": "a guess, made by putting other elements into another crystal's structure, and relaxing or resizing it with learned potentials"}, "ground_state": {"method": "r²SCAN", "program": "dft", "energy_above_hull_meV_per_atom": 73, "magnetic_order": "antiferromagnetic"}, "notes_on_the_results": {"notes": ["With 2% less and more volume (steps of 0.02 in ln V), and the shape and atoms relaxed, in the same magnetic order, the pressure changes by +1.52 and −1.36 GPa, which is a bulk modulus of 72.0 GPa. Each 1% of volume changes a by 0.30%, b by 0.33% and c by 0.35%, and the angles too.", "The integral of the spin density's size, which is 0.98 μB per atom, changes by −2.50% when squeezed and by +2.39% when stretched, so d ln m/d ln V is 1.22."]}, "run_times": {"this_property": ["r²SCAN relaxation in a fixed cell, 11 runs (30 atoms, 210 k-points, spin-polarised): from 87 s (2 steps) to 5.2 min (4 steps) on 16 vCPUs, summing to 31 min."]}}